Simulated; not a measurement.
{"formula": "Ca5Cr3O13", "space_group": "P1", "property": "relaxed structure and formation energy", "method": {"name": "r²SCAN+U (U = 1 eV on Cr)", "program": "dft", "known_error": "On oxides and halides with a U in our tests, it missed measured formation enthalpies by 0.03 eV per atom and volumes by 1% on average. Its competing phases and elements may have used any of our builds. Put on one zero, their energies agreed within 0.13 meV per atom in nine of ten, but about one magnetic run in fifty ended in another state."}, "notes": ["A learned potential took the relaxation's first steps, and DFT finished it. No distortion of lower symmetry was looked for, except any that an order of spins or orbitals brings, so the crystal may be unstable against one.", "The hull is built from a list of measured and predicted phases of these elements, in the same method. Most of those were relaxed by a learned potential and then loosely by DFT, which in a few left the potential's cell as it was.", "The energies of the metals with a U, and of O₂, F₂ and Cl₂, each have a shift that is fitted to measured formation enthalpies.", "A label such as Ca1 counts that element's sites, in the structure's order.", "The formation energy is relative to fcc Ca, Cr's fitted energy and O₂'s fitted energy.", "r²SCAN+U can choose the wrong magnetic order, or give one to a crystal that really has none.", "With a U, an order of the d orbitals can distort a crystal far more than it really does."], "caution": "Some of these results are doubtful; see the notes after them.", "structure": {"cell": {"a": 6.941, "b": 9.585, "c": 9.742, "alpha": 118.99, "beta": 90.02, "gamma": 90.1}, "sites": [["Ca", "1a", 0, 0, 0], ["Ca", "1a", 0, 0.784, 0.5622], ["Ca", "1a", 0.0012, 0.2202, 0.7601], ["Ca", "1a", 0.2488, 0.6767, 0.097], ["Ca", "1a", 0.2506, 0.329, 0.4478], ["Ca", "1a", 0.4973, 0.0067, 0.5424], ["Ca", "1a", 0.5001, 0.2229, 0.9802], ["Ca", "1a", 0.5026, 0.7869, 0.7836], ["Ca", "1a", 0.7488, 0.3331, 0.4545], ["Ca", "1a", 0.7517, 0.6741, 0.0956], ["Cr", "1a", 0.0003, 0.3774, 0.1797], ["Cr", "1a", 0.0036, 0.5959, 0.7393], ["Cr", "1a", 0.5, 0.4134, 0.8081], ["Cr", "1a", 0.4998, 0.6278, 0.3659], ["Cr", "1a", 0.5009, 0.9757, 0.1521], ["Cr", "1a", 0.9949, 0.03, 0.392], ["O", "1a", 0.0009, 0.8311, 0.2741], ["O", "1a", 0.0018, 0.5037, 0.1116], ["O", "1a", 0.0054, 0.393, 0.6383], ["O", "1a", 0.1901, 0.0873, 0.5118], ["O", "1a", 0.1921, 0.264, 0.1197], ["O", "1a", 0.1986, 0.6524, 0.6746], ["O", "1a", 0.3031, 0.3556, 0.8706], ["O", "1a", 0.3089, 0.7414, 0.4273], ["O", "1a", 0.3087, 0.9151, 0.0309], ["O", "1a", 0.4962, 0.3242, 0.6099], ["O", "1a", 0.4995, 0.0034, 0.7638], ["O", "1a", 0.4993, 0.5003, 0.4328], ["O", "1a", 0.4995, 0.6159, 0.9092], ["O", "1a", 0.5014, 0.8647, 0.2465], ["O", "1a", 0.5019, 0.5335, 0.1713], ["O", "1a", 0.5028, 0.1712, 0.2819], ["O", "1a", 0.6888, 0.7439, 0.4314], ["O", "1a", 0.692, 0.9157, 0.0297], ["O", "1a", 0.6987, 0.3593, 0.8715], ["O", "1a", 0.8037, 0.0963, 0.514], ["O", "1a", 0.804, 0.6503, 0.6764], ["O", "1a", 0.8108, 0.262, 0.1138], ["O", "1a", 0.9967, 0.1413, 0.2987], ["O", "1a", 0.997, 0.473, 0.3741], ["O", "1a", 0.999, 0.0035, 0.7796], ["O", "1a", 0.9988, 0.6843, 0.9377]], "relaxed_in": "r²SCAN+U (U = 1 eV on Cr)", "before_relaxation": {"source": "a calculated one from the Materials Project", "space_group": "P2_1/m", "cell": {"a": 9.827, "b": 6.962, "c": 9.955, "beta": 118.91}, "sites": [["Ca", "2e", 0.0038, 0.25, 0.2277], ["Ca", "2e", 0.2151, 0.25, 0.9824], ["Ca", "2e", 0.7819, 0.25, 0.8007], ["Ca", "4f", 0.3236, 0.5008, 0.673], ["Cr", "2e", 0.0277, 0.25, 0.6212], ["Cr", "2e", 0.3763, 0.25, 0.4082], ["Cr", "2e", 0.5894, 0.25, 0.9676], ["O", "2e", 0.0042, 0.25, 0.0081], ["O", "2e", 0.137, 0.25, 0.5265], ["O", "2e", 0.3895, 0.25, 0.8582], ["O", "2e", 0.4675, 0.25, 0.6012], ["O", "2e", 0.5044, 0.25, 0.3448], ["O", "2e", 0.6673, 0.25, 0.1634], ["O", "2e", 0.8337, 0.25, 0.4919], ["O", "4f", 0.0887, 0.0558, 0.7434], ["O", "4f", 0.262, 0.0576, 0.3443], ["O", "4f", 0.3451, 0.5528, 0.0895]]}}, "values": {"formation_energy_eV_per_atom": -2.632, "energy_above_hull_meV_per_atom": 37, "band_gap_eV": 0.33, "gap_is_direct": true, "least_direct_gap_eV": 0.33, "density_g_per_cm3": 3.31, "volume_Å3_per_atom": 13.5, "magnetic_order": "ferromagnetic", "kind_of_order_is_decided_in_this_method": false, "net_moment_μB_per_formula_unit": 2.0, "dimensions_of_bonding": 3, "is_polar": true, "nearest_neighbours_Å": {"Cr–O": 1.63, "Ca–O": 2.14}, "neighbours": {"Ca1 and Ca6": "7 O at 2.16 to 2.78 Å", "Ca2": "7 O (1 at 2.14, 5 at 2.44 to 2.64 and 1 at 3.05 Å) and 1 Cr at 3.04 Å [distorted CaO₇ pentagonal bipyramid; 2 more O at 3.44 to 3.52 Å]", "Ca3 and Ca8": "6 O at 2.18 to 2.50 Å [1 more O at 3.18 Å]", "Ca4, Ca5, Ca9 and Ca10": "9 O at 2.34 to 3.08 Å", "Ca7": "6 O (1 at 2.14 and 5 at 2.44 to 2.64 Å) [1 more O at 3.21 Å]", "Cr1 and Cr4": "4 O at 1.63 to 1.66 Å [CrO₄ tetrahedron]", "Cr2, Cr3, Cr5 and Cr6": "4 O at 1.68 to 1.71 Å [CrO₄ tetrahedron, angles 104 to 118°]", "O1, O5, O6, O7, O8, O10, O17, O19, O21, O22 and O26": "1 Cr at 1.63 to 1.70 Å and 3 Ca (2 at 2.34 to 2.58 and 1 at 2.76 to 3.08 Å)", "O2, O12 and O16": "1 Cr at 1.64 to 1.68 Å and 2 Ca at 2.37 to 2.44 Å", "O3, O4, O9, O13, O14, O15, O18, O20, O23 and O24": "1 Cr at 1.66 to 1.71 Å and 3 Ca at 2.34 to 2.72 Å", "O11 and O25": "3 Ca at 2.14 to 2.18 Å"}, "shortest_distances_of_other_pairs_Å": {"Ca–Cr": 3.02, "Ca–Ca": 3.45}, "lowest_mixture_of_other_formulas": [{"formula": "CaCrO4", "space_group": "I4_1/amd", "share_of_atoms": 0.667, "formation_energy_eV_per_atom": -2.456, "structure_is_from": "the Materials Project"}, {"formula": "CaO", "space_group": "Fm-3m", "share_of_atoms": 0.222, "formation_energy_eV_per_atom": -3.293, "structure_is_from": "the Materials Project"}, {"formula": "CaCr2O4", "space_group": "Pnma", "share_of_atoms": 0.111, "formation_energy_eV_per_atom": -2.708, "structure_is_from": "the Materials Project"}], "energy_above_that_mixture_meV_per_atom": 37}, "notes_on_the_results": {"notes": ["The crystal's structure is within 0.1 Å of space group Pm.", "The crystal's relaxation began in space group P2_1/m with 42 atoms in the primitive cell, and didn't keep that symmetry.", "Through its 6 to 9 O, each Ca shares faces with 0 to 2 Ca, edges with 2 to 5 Ca and 1 to 3 Cr, and corners with 1 to 8 Ca and 3 to 4 Cr. Through their 4 O, Cr1, Cr4 and Cr5 each share edges with 3 Ca, and corners with 5 Ca. Through their 4 O, Cr2, Cr3 and Cr6 each share edges with 3 Ca, and corners with 6 Ca.", "No other structure of this formula was found to lie lower.", "The magnetic order is undecided, since the lowest states are too close to rank with confidence.", "Occupations of the d shells' natural orbitals, out of 1 for each spin, with U = 1 eV on Cr: Cr5, majority 0.94, 0.44, 0.42, 0.41, 0.39 and minority 0.39, 0.38, 0.37, 0.33, 0.27; Cr6, majority 0.96, 0.43 × 2, 0.42, 0.38 and minority 0.39, 0.38, 0.37, 0.33, 0.27; Cr4, majority 0.45 × 2, 0.44 × 2, 0.43 and minority 0.44 × 3, 0.42, 0.41; Cr1, majority 0.45 × 2, 0.44 × 2, 0.43 and minority 0.45, 0.44 × 2, 0.42 × 2. Other sites are left out.", "The electrons with a U may settle in several states, and this is the lowest that a search found in this cell. The orbitals with a U have less symmetry than the starting structure, and the atoms were free to follow.", "The band gap is direct, at the zone-boundary point k = (0, 0.5, −0.5). Both edges of the gap belong to the majority spin. The valence bands are as high at a point near k = (0.14, 0.04, −0.3), to within 0.01 eV. Here k is in the reciprocal axes of the conventional cell.", "In our tests on oxides of tetravalent or pentavalent Cr, so narrow a gap in r²SCAN with a U was typically a quarter of HSE06's. So it may be several times too narrow, though the only one that we could set against measurement was too wide."]}, "run_times": {"relaxation_and_ground_state": ["The learned potential PET-OMat, first guess at the structure, which DFT may not use (42 atoms): 11 s on 4 vCPUs (Intel Xeon).", "r²SCAN+U single point, 4 runs (42 atoms, spin-polarised): from 42 s (12 k-points, light settings) to 5.3 min (24 k-points) on 4 vCPUs, summing to 8.9 min.", "r²SCAN+U single point, 49 runs: from 30 s (42 atoms, 36 k-points, light settings) to 4.5 min (84 atoms, 24 k-points, spin-polarised, light settings) on 16 vCPUs, summing to 99 min.", "r²SCAN+U search for the lowest filling of the orbitals, 2 runs (42 atoms, spin-polarised, light settings): 7.8 min (8 k-points) and 86 min (9 k-points) on 4 vCPUs.", "r²SCAN+U search for the lowest filling of the orbitals (42 atoms, 8 k-points, spin-polarised, light settings): 14 min on 16 vCPUs (Intel Xeon).", "r²SCAN+U relaxation, 5 runs (42 atoms, spin-polarised): from 2.2 min (72 k-points, 2 steps) to 11 min (36 k-points, 16 steps) on 16 vCPUs, summing to 29 min.", "r²SCAN+U relaxation (84 atoms, 36 k-points, spin-polarised, 5 steps): 22 s on one H100 GPU.", "r²SCAN+U single point with band energies (42 atoms, 72 k-points, bands at 156 k-points, spin-polarised): 13 s on one H100 GPU.", "r²SCAN+U single point with band energies (42 atoms, 72 k-points, bands at 60 k-points, spin-polarised): 2.7 min on 16 vCPUs (AMD EPYC).", "Together these used 45 vCPU-hours and 36 s of an H100."]}}